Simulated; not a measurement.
{"formula": "SrCuScS3", "space_group": "C2/m", "property": "electric field gradients and quadrupole couplings", "method": {"name": "r²SCAN", "program": "dft", "known_error": "In our tests on 74 crystals, 83 quadrupole couplings of various elements lay typically 10% from the measured ones, and within 25% four times in five, though small ones can be far off."}, "notes": ["The gradients are for atoms at rest. Vzz is the tensor's principal value of largest size. A coupling is the size of eQVzz/h, for the isotope's tabulated quadrupole moment Q (Stone, IAEA, INDC(NDS)-0833, 2021). A site's number counts its element's sites in the structure's order.", "The remaining notes are on the crystal's structure and ground state.", "r²SCAN puts Cu's and Ag's filled d levels too high, so such a compound's gap is typically 0.6 to 1.1 eV too narrow, and can close."], "caution": "Some of these results are doubtful; see the notes after them.", "structure": {"cell": {"a": 16.734, "b": 3.816, "c": 7.843, "beta": 102.3}, "sites": [["Sr", "4i", 0.1329, 0, 0.5725], ["Cu", "4i", 0.4662, 0, 0.7929], ["Sc", "4i", 0.1637, 0, 0.0808], ["S", "2a", 0, 0, 0], ["S", "2d", 0, 0.5, 0.5], ["S", "4i", 0.3236, 0, 0.1337], ["S", "4i", 0.3258, 0, 0.6938]], "relaxed_in": "r²SCAN", "starting_structure": "a calculated one from the Open Quantum Materials Database"}, "values": {"sites": {"Sr": {"Vzz_1e21_V_per_m2": 2.61, "asymmetry": 0.7, "isotope": "87Sr", "quadrupole_coupling_size_MHz": 19.2, "highest_NQR_line_MHz": 3.07}, "Cu": {"Vzz_1e21_V_per_m2": 2.12, "asymmetry": 0.68, "Vzz_axis": "along b", "isotope": "63Cu", "quadrupole_coupling_size_MHz": 11.3, "highest_NQR_line_MHz": 6.04}, "Sc": {"Vzz_1e21_V_per_m2": 1.01, "asymmetry": 0.99, "isotope": "45Sc", "quadrupole_coupling_size_MHz": 5.35, "highest_NQR_line_MHz": 1.03}, "S1": {"Vzz_1e21_V_per_m2": -4.63, "asymmetry": 0.05, "isotope": "33S", "quadrupole_coupling_size_MHz": 7.77, "highest_NQR_line_MHz": 3.89}, "S2": {"Vzz_1e21_V_per_m2": 9.54, "asymmetry": 0.01, "isotope": "33S", "quadrupole_coupling_size_MHz": 16.0, "highest_NQR_line_MHz": 8.01}, "S3": {"Vzz_1e21_V_per_m2": -1.39, "asymmetry": 0.22, "isotope": "33S", "quadrupole_coupling_size_MHz": 2.33, "highest_NQR_line_MHz": 1.17}, "S4": {"Vzz_1e21_V_per_m2": 3.56, "asymmetry": 0.75, "isotope": "33S", "quadrupole_coupling_size_MHz": 5.97, "highest_NQR_line_MHz": 3.25}}}, "ground_state": {"method": "r²SCAN", "program": "dft", "energy_above_hull_meV_per_atom": 90, "magnetic_order": "none"}, "notes_on_the_results": {"notes": ["By Löwdin's projections, Cu's d orbitals hold 9.81 electrons, and dxy + dx²−y² − (dxz + dyz)/2 − dz² is −0.01, with z along the axis of Vzz. These counts move charge from anions to cations, so they compare only between sites with like neighbours, and to about 0.03 electron. A positive imbalance makes Vzz more positive, but uneven p orbitals, which aren't counted, often outweigh it.", "Where the asymmetry is near 1, Vzz's sign and axis say little.", "The remaining notes are on the crystal's structure and ground state.", "The crystal lies 90 meV per atom above another structure of this formula, one from Alexandria in space group Cmcm."]}, "run_times": {"this_property": ["r²SCAN single point with electric field gradients (12 atoms, 160 k-points): 45 s on 4 vCPUs (Intel Xeon).", "r²SCAN single point (12 atoms, 160 k-points): 74 s on 4 vCPUs (Intel Xeon).", "Together these used 7.9 vCPU-minutes."]}}